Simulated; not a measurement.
{"formula": "Ni3TiS4", "space_group": "P-43m", "property": "orbital make-up of the electronic states", "method": {"name": "r²SCAN, with Löwdin's projections of the states", "program": "our DFT code", "known_error": "In our tests on 61 crystals, our DFT code and VASP agreed within 0.05 eV on a centre and 1 point on a share nine times in ten, but another choice of orbitals often changes a share by 10 to 60% of itself, and typically moves a centre by 0.1 eV, or by 0.3 for an early metal's d and 0.7 for a metal's p."}, "notes": ["Our DFT code projects the states on free atoms' orbitals, made orthogonal by Löwdin's method, and our own script averages over energy, so counts and shares are approximate.", "A shell's centre is the mean energy of the middle 80% of its filled states, over all its element's atoms, and its marks are the means around their 10% and 90% points. Its count includes its share of the bonds, so a formally empty shell has one too.", "Energies are from the Fermi level, and states are counted down to −12 eV, or −17 for Ti 3d and S 3p. A shell may have gaps between its marks, so its centre is a mean and needn't be a level. Weight in a distant band can pull a mark far out, and the centre too.", "Densities of states are of both spins, and are converged to about 5%, except beside narrow peaks and in dips. Those at the Fermi level are averaged over about 0.1 eV, so beside a steep edge they take in its tail.", "The rest of the states lies in shells that aren't named, such as most elements' outer s, or in no orbital, as between the atoms. Most metals' empty p shells aren't projected on, so their neighbours' counts and shares take in part of that weight.", "The remaining notes are on the crystal's structure and ground state.", "Without a U, r²SCAN can turn an insulating sulfide or selenide with moments into a metal, as r²SCAN did GaV₄S₈ in our tests, though most such metals had no gap in HSE06 either.", "r²SCAN can give a metal moments that are too large, or that the real one lacks, and can choose the wrong order."], "caution": "The crystal's structure or ground state is in some doubt; see the notes after the results.", "values": {"filled_shells": {"Ni 3d": {"electrons_per_atom": 8.7, "centre_eV": -1.97, "lower_mark_eV": -4.2, "upper_mark_eV": -0.5}, "Ti 3d": {"electrons_per_atom": 3.0, "centre_eV": -2.81, "lower_mark_eV": null, "upper_mark_eV": -0.5}, "S 3p": {"electrons_per_atom": 4.6, "centre_eV": -3.89, "lower_mark_eV": -5.5, "upper_mark_eV": -1.3}}, "states_at_the_fermi_level_per_eV_per_atom": 0.33, "mean_states_per_eV_per_atom_in_ranges_from_the_fermi_level": {"−1.5 to 0 eV": 1.16, "−0.3 to 0 eV": 0.79, "0 to 0.3 eV": 0.41, "0 to 1.5 eV": 0.33}, "shares_at_the_fermi_level_percent": {"Ni 3d": 66, "S 3p": 22, "Ti 3d": 8, "the rest": 3}, "states_at_the_fermi_level_per_eV_per_atom_of_its_element": {"Ni 3d": 0.58, "Ti 3d": 0.21, "S 3p": 0.15}}, "structure": {"cell": {"a": 5.306}, "sites": [["Ni", "3c", 0, 0.5, 0.5], ["Ti", "1b", 0.5, 0.5, 0.5], ["S", "4e", 0.2537, 0.2537, 0.2537]], "relaxed_in": "r²SCAN", "starting_structure": "a calculated one from the Alexandria database"}, "ground_state": {"method": "r²SCAN", "program": "our DFT code", "energy_above_hull_meV_per_atom": 115, "magnetic_order": "antiferromagnetic"}, "notes_on_the_results": {"notes": ["Part of Ti 3d lies far down, among the s bands, which pull its lower mark down to −7.8 eV, so that isn't given as a value.", "Within 1.5 eV of the Fermi level the density of states, per eV and atom and averaged over about 0.1 eV, is highest (1.69) at −1.20 eV. It stays above half of that from −2.48 to −0.18 eV, which reaches beyond those 1.5 eV. Within 1.5 eV of the Fermi level it is lowest (0.000) at the upper end of that range.", "The remaining notes are on the crystal's structure and ground state.", "In its magnetic order, a distortion strains the crystal by up to 1.4% and shifts atoms by up to 0.02 Å, which is averaged out in the structure that is given."]}, "run_times": {"this_property": ["Our DFT code, r²SCAN single point with density of states (16 atoms, 196 k-points, 1,183-point k-mesh for the density of states, spin-polarised): 2.0 min on 16 vCPUs (AMD EPYC)."]}}